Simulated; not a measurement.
{"formula": "La2ZnPtO6", "space_group": "P2_1/c", "property": "lattice thermal conductivity", "of": {"temperature_K": 300}, "method": {"name": "the phonons' Boltzmann equation with three-phonon, four-phonon and isotope scattering, and wave-like tunnelling between branches, on forces from r²SCAN", "program": "The DFT code, phono3py 4.13 and FourPhonon 1.3, with our own scripts for the force constants", "known_error": "In our test of r²SCAN near 300 K on 44 crystals that are bonded in three dimensions, it lay typically 13% above single crystals' measured values and 50% above polycrystals', and one in ten was off by a factor of 2."}, "notes": ["The crystal is taken as perfectly ordered, and any mixing of its elements on one kind of site, as in a solid solution, would usually lower the conductivity, and greatly if their masses differ widely.", "The conductivity is a mean over directions, for the perfect lattice as it is at 0 K, whether or not that survives to this temperature.", "The force constants were fitted to the forces in 70 randomly displaced supercells, with Born charges found by perturbation theory with r²SCAN.", "The strongest bonds set the cubic forces' share, which says little of a loosely held atom.", "The carriers' medians are weighted by the heat that each mode carries, and that of the free path needn't be the product of the other two. These medians follow whichever modes still carry the heat, so more scattering can raise them.", "Branches are counted from the lowest at each wavevector.", "The phonons' mesh has 315 wavevectors, and a listed mode's share of the heat is that of all its equivalent wavevectors together. The modes nearest Γ also stand for the longer waves that the mesh misses, so their shares, and those of the lowest frequencies, depend on the mesh.", "Tunnelling between branches is in the conductivity, and is left out of the shares of the heat and of the medians.", "The grains' walls are taken to scatter every phonon. The values by axis within one grain have the bulk crystal's tunnelling.", "Wavevectors q are in the reciprocal axes of the conventional cell.", "The values leave out spin–orbit coupling.", "The remaining notes are on the crystal's structure and ground state.", "The gap of an oxide of Zn, Cd, In or tetravalent Sn in r²SCAN is often half the real one."], "structure": {"cell": {"a": 5.591, "b": 5.7, "c": 9.703, "beta": 125.19}, "sites": [["La", "4e", 0.2607, 0.0494, 0.7495], ["Zn", "2a", 0, 0, 0], ["Pt", "2d", 0.5, 0, 0.5], ["O", "4e", 0.1648, 0.0213, 0.2525], ["O", "4e", 0.2553, 0.7037, 0.0464], ["O", "4e", 0.3462, 0.2106, 0.0475]], "relaxed_in": "r²SCAN", "starting_structure": "a calculated one from the Open Quantum Materials Database"}, "values": {"conductivity_W_per_m_K": 4.1, "conductivity_by_axis_W_per_m_K": {"a": 4.3, "b": 3.5, "c": 4.5}, "isotopically_pure_conductivity_W_per_m_K": 4.1, "conductivity_in_100_nm_grains_W_per_m_K": 2.9, "conductivity_by_axis_within_one_100_nm_grain_W_per_m_K": {"a": 3.0, "b": 2.6, "c": 3.1}, "frequency_below_which_heat_is_carried_in_100_nm_grains_cm-1": {"50%": 62, "90%": 188}, "percent_of_heat_by_the_lowest_three_branches_in_100_nm_grains": 62, "lattice_thermal_diffusivity_mm2_per_s": 1.5, "isochoric_heat_capacity_MJ_per_m3_K": 2.68, "heat_carriers": {"median_free_path_nm": 34, "median_speed_km_per_s": 2.5, "median_lifetime_ps": 13, "percent_of_heat_capacity_that_carries_half_the_heat": 0.64}, "frequency_below_which_heat_is_carried_cm-1": {"50%": 53, "90%": 151}, "percent_of_heat_by_frequency_cm-1": {"0 to 50": 48, "50 to 100": 33, "100 to 150": 8, "150 to 200": 4, "200 to 250": 1, "250 to 300": 1, "300 to 350": 1, "over 350": 5}, "percent_of_heat_by_branch": {"1": 21, "2": 23, "3": 28, "4": 3, "5": 4, "6": 1, "7 to 60": 19}, "modes_that_carry_the_most_heat": [{"branch": 3, "at": "q = (1/9, 0, −1/45)", "equivalent_wavevectors": 2, "frequency_cm-1": 40, "speed_km_per_s": 5.2, "lifetime_ps": 42, "percent_of_heat": 5.3}, {"branch": 3, "at": "q = (1/9, 0, −2/9)", "equivalent_wavevectors": 2, "frequency_cm-1": 44, "speed_km_per_s": 5.2, "lifetime_ps": 34, "percent_of_heat": 4.7}, {"branch": 3, "at": "q = (1/9, 1/7, −2/9)", "equivalent_wavevectors": 4, "frequency_cm-1": 62, "speed_km_per_s": 4.9, "lifetime_ps": 14, "percent_of_heat": 2.9}, {"branch": 3, "at": "q = (0, 1/7, 1/5)", "equivalent_wavevectors": 4, "frequency_cm-1": 62, "speed_km_per_s": 4.8, "lifetime_ps": 14, "percent_of_heat": 2.9}, {"branch": 3, "at": "q = (1/9, 1/7, −1/45)", "equivalent_wavevectors": 4, "frequency_cm-1": 58, "speed_km_per_s": 4.8, "lifetime_ps": 13, "percent_of_heat": 2.8}, {"branch": 3, "at": "q = (0, 0, 1/5)", "equivalent_wavevectors": 2, "frequency_cm-1": 46, "speed_km_per_s": 5.3, "lifetime_ps": 18, "percent_of_heat": 2.5}, {"branch": 3, "at": "q = (0, 1/7, 0)", "equivalent_wavevectors": 2, "frequency_cm-1": 39, "speed_km_per_s": 4.4, "lifetime_ps": 22, "percent_of_heat": 2.4}, {"branch": 2, "at": "q = (0, 0, 1/5)", "equivalent_wavevectors": 2, "frequency_cm-1": 25, "speed_km_per_s": 2.9, "lifetime_ps": 52, "percent_of_heat": 2.2}], "heat_capacity_weighted_anharmonic_linewidth_percent_of_frequency": 3.0, "cubic_forces_at_classical_thermal_displacements_percent_of_harmonic": 17, "four_phonon_percent_of_heat_carrying_phonons_scattering": 6, "tunnelling_percent_of_conductivity": 10}, "ground_state": {"method": "r²SCAN", "program": "dft", "energy_above_hull_meV_per_atom": 0, "magnetic_order": "none"}, "notes_on_the_results": {"notes": ["The conductivity would be 6% higher without four-phonon scattering, and unchanged in the relaxation-time approximation.", "Our own correction for the longest sound waves, which phono3py's mesh samples poorly, gives 15% of the conductivity.", "Tunnelling isn't calculated again for the mean values without four-phonon scattering, with one isotope of each element and in grains, but is held at 0.41 W/(m K).", "By the fitted force constants, the lowest optical mode at Γ is 77 cm⁻¹, with 77% of its kinetic energy on La and 13% on Pt; and the lowest mode of the waves that double the cell, at q = (0, 0, 1/2), is 54 cm⁻¹, moving the atoms mostly along a, with 54% of its kinetic energy on La, 24% on Pt and 13% on O.", "A separate calculation of its harmonic spectrum, by frozen waves, found no imaginary mode at its own wavevectors."]}, "run_times": {"this_property": ["Drawing of randomly displaced supercells: 2 s on 4 vCPUs (AMD EPYC).", "r²SCAN single point, 74 runs: from 11 s (60 atoms, 6 k-points) to 36 s (100 atoms, 6 k-points) on 16 vCPUs (AMD EPYC), summing to 24 min.", "r²SCAN DFPT permittivity and Born charges with their ground state (20 atoms, 75 k-points, further k-points of its own for the field's response): 26 s on 16 vCPUs (AMD EPYC).", "phono3py and FourPhonon, phonon Boltzmann transport with three-phonon scattering and randomly sampled four-phonon processes, after a fit of force constants to given forces (20 atoms, 315 three-phonon q-points): 5.0 min on 16 vCPUs (Intel Xeon).", "Together these used 7.8 vCPU-hours."]}}